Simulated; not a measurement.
{"formula": "OsSe2", "space_group": "Pa-3", "property": "relaxed structure and formation energy", "method": {"name": "r²SCAN", "program": "our DFT code", "known_error": "On compounds other than oxides and halides in our tests, it missed measured formation enthalpies by 0.06 eV per atom and volumes by 1.6% on average. Its competing phases and elements may have used one too. Put on one zero, their energies agreed within 0.13 meV per atom in nine of ten, but about one magnetic run in fifty ended in another state."}, "notes": ["A learned potential took the relaxation's first steps, and DFT finished it. No distortion of lower symmetry was looked for, except any that an order of spins or orbitals brings, so the crystal may be unstable against one.", "The hull is built from a list of measured and predicted phases of these elements, in the same method. Most of those were relaxed by a learned potential and then loosely by DFT, which in a few left the potential's cell as it was.", "In our tests the cohesive energies of 22 transition metals missed by 0.4 eV per atom on average, and a compound carries its elements' errors in proportion.", "The formation energy is relative to hcp Os and trigonal Se."], "caution": "Some of these results are doubtful; see the notes after them.", "structure": {"cell": {"a": 5.976}, "sites": [["Os", "4a", 0, 0, 0], ["Se", "8c", 0.3784, 0.3784, 0.3784]], "relaxed_in": "r²SCAN", "before_relaxation": {"source": "a measured one from the Crystallography Open Database", "space_group": "Pa-3", "cell": {"a": 5.946}, "sites": [["Os", "4a", 0, 0, 0], ["Se", "8c", 0.382, 0.382, 0.382]]}}, "values": {"formation_energy_eV_per_atom": -0.269, "energy_above_hull_meV_per_atom": 0, "cohesive_energy_eV_per_atom": 4.66, "band_gap_eV": 0.0, "states_at_fermi_level_per_eV_per_atom": 0.017, "unenhanced_sommerfeld_coefficient_mJ_per_K2_per_mol_of_atoms": 0.04, "density_g_per_cm3": 10.84, "volume_Å3_per_atom": 17.78, "magnetic_order": "none", "formation_energy_with_spin_orbit_eV_per_atom": -0.256, "band_gap_with_spin_orbit_eV": 0.0, "states_at_fermi_level_with_spin_orbit_per_eV_per_atom": null, "dimensions_of_bonding": 3, "is_polar": false, "nearest_neighbours_Å": {"Os–Se": 2.48}, "neighbours": {"Os": "6 Se at 2.48 Å [OsSe₆ octahedron, angles 85 to 95°]", "Se": "3 Os at 2.48 Å and 1 Se at 2.52 Å"}, "lowest_mixture_of_other_formulas": [{"formula": "Os3Se8", "space_group": "R-3", "share_of_atoms": 0.917, "formation_energy_eV_per_atom": -0.175, "structure_is_from": "Alexandria"}, {"formula": "Os", "share_of_atoms": 0.083}], "energy_above_that_mixture_meV_per_atom": -108}, "measured": ["Measured at an unlisted temperature: a = 5.946 Å (Stassen and Heyding, Canadian Journal of Chemistry, 1968; COD 9012407). The relaxed volume is 1.5% larger. In the measured cell, the relaxed fractional coordinates put every atom within 0.04 Å of its measured place. One Se atom's nearest Se in the measured crystal lies at 2.43 Å, and in the relaxed one those two lie 2.52 Å apart. Either the calculation or the measurement may be at fault, since published coordinates are often much less sure than the cell.", "Measured: cohesive energy 4.42 eV per atom (heats of formation).", "Measured: formation enthalpy -28.7 kcal/mol (298 K).", "Measured: formation enthalpy -120.1 kJ/mol (298.15 K).", "Measured: formation enthalpy -120.1 kJ/mol (cubic, 298 K).", "Measured: volume 17.52 Å³/atom (diffraction)."], "notes_on_the_results": {"notes": ["The values with spin–orbit coupling rest on a further run, with no atom moved. All the others leave it out. In our tests on six compounds, our DFT code and VASP differed by 0.01 eV per atom on average in the coupling's effect on the formation energy. The states vary steeply with energy near the Fermi level, so their average can be far from the density at that level itself.", "The states at the Fermi level are averaged over about 0.1 eV. The mesh of k-points doesn't resolve so few, so they and the Sommerfeld coefficient are only rough.", "Through its 6 Se, Os shares corners with 12 Os (Os–Se–Os 117°).", "Another structure of this formula, one built by analogy with a form of FeSe₂, in space group Pnnm, lies 6 meV per atom above the crystal.", "The relaxed crystal is itself among the listed phases, one from the Materials Project, and the Materials Project or the COD lists a sample in its space group.", "No lower state came from starting with parallel spins.", "Any gap is under 0.05 eV, as the valence and conduction bands touch or nearly do.", "With spin–orbit coupling it has no gap, as the valence and conduction bands overlap by at least 0.06 eV. Without it there is none, as they overlap by at least 0.02 eV. The two overlaps come from different k-points, so a change in them needn't all be the coupling's.", "Its bands, in r²SCAN, touch or overlap only slightly, and that functional can close a real gap."]}, "run_times": {"relaxation_and_ground_state": ["Our DFT code, r²SCAN single point, 5 runs (12 atoms): from 6 s (54 k-points, spin-polarised) to 25 s (250 k-points, spin-polarised, light settings) on 4 vCPUs, summing to 67 s.", "Our DFT code, r²SCAN relaxation (12 atoms, 250 k-points, 5 steps): 14 s on 4 vCPUs (AMD EPYC 9R14).", "Our DFT code, r²SCAN single point with band energies, 3 runs (12 atoms, 250 k-points): from 9 s (bands at 9 k-points) to 35 s (bands at 196 k-points) on 4 vCPUs (Intel Xeon), summing to 61 s.", "Our DFT code, r²SCAN single point with density of states (12 atoms, 5×5×5 k-mesh, 10×10×10 k-mesh for the density of states): 24 s on 4 vCPUs (Intel Xeon 6975P-C).", "Our DFT code, r²SCAN+SOC single point with density of states (12 atoms, 5×5×5 k-mesh, 10×10×10 k-mesh for the density of states): 36 s on 4 vCPUs (Intel Xeon 6975P-C).", "Our DFT code, r²SCAN+SOC single point with band energies (12 atoms, 5×5×5 k-mesh, bands at 9 k-points): 16 s on 4 vCPUs (AMD EPYC 9R45).", "Our DFT code, r²SCAN+SOC single point with band energies (12 atoms, 5×5×5 k-mesh, bands at 9 k-points): 8 s on 16 vCPUs (Intel Xeon 6975P-C).", "Together these used 17 vCPU-minutes."]}}